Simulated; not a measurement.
{"formula": "La4Ga2Sn5", "space_group": "P2/m", "property": "relaxed structure and formation energy", "method": {"name": "r²SCAN", "program": "dft", "known_error": "On alloys and other crystals with few anions or none in our tests, it missed measured formation enthalpies by 0.05 eV per atom and volumes by 1.5% on average. Its competing phases and elements may have used any of our builds. Put on one zero, their energies agreed within 0.13 meV per atom in nine of ten, but about one magnetic run in fifty ended in another state."}, "notes": ["A learned potential took the relaxation's first steps, and DFT finished it. No distortion of lower symmetry was looked for, except any that an order of spins or orbitals brings, so the crystal may be unstable against one.", "The values with spin–orbit coupling rest on a further run, with no atom moved. All the others leave it out.", "The hull is built from a list of measured and predicted phases of these elements, in the same method. Most of those were relaxed by a learned potential and then loosely by DFT, which in a few left the potential's cell as it was.", "The states at the Fermi level are averaged over about 0.1 eV.", "A label such as La1 counts that element's sites, in the structure's order.", "The formation energy is relative to double hcp La, α-Ga and grey Sn.", "Our list of phases has no other structure of this formula, so none was compared.", "r²SCAN puts grey tin, the reference for Sn, about 0.1 eV per atom too far below white tin, the metal (against the real difference in Mehl et al., arXiv:2010.07168). So a metal's formation energy can be about 0.1 eV too high for each Sn atom, as our fit to measured intermetallics also finds, with a wide scatter. That changes its energy above the hull only where elemental Sn is a competing phase."], "structure": {"cell": {"a": 7.62, "b": 4.627, "c": 8.91, "beta": 90.34}, "sites": [["La", "2m", 0.2567, 0, 0.6093], ["La", "2m", 0.2751, 0, 0.1355], ["Ga", "2n", 0.417, 0.5, 0.3797], ["Sn", "1b", 0, 0.5, 0], ["Sn", "2n", 0.0628, 0.5, 0.3453], ["Sn", "2n", 0.3811, 0.5, 0.8698]], "relaxed_in": "r²SCAN", "before_relaxation": {"source": "a calculated one from the Alexandria database", "space_group": "P2/m", "cell": {"a": 7.632, "b": 4.584, "c": 9.013, "beta": 90.73}, "sites": [["La", "2m", 0.2574, 0, 0.6067], ["La", "2m", 0.277, 0, 0.1357], ["Ga", "2n", 0.4155, 0.5, 0.3787], ["Sn", "1b", 0, 0.5, 0], ["Sn", "2n", 0.0571, 0.5, 0.3425], ["Sn", "2n", 0.3778, 0.5, 0.8696]]}}, "values": {"formation_energy_eV_per_atom": -0.813, "energy_above_hull_meV_per_atom": 10, "cohesive_energy_eV_per_atom": 4.24, "band_gap_eV": 0.0, "states_at_fermi_level_per_eV_per_atom": 0.3, "unenhanced_sommerfeld_coefficient_mJ_per_K2_per_mol_of_atoms": 0.7, "density_g_per_cm3": 6.81, "volume_Å3_per_atom": 28.56, "magnetic_order": "none", "formation_energy_with_spin_orbit_eV_per_atom": -0.816, "band_gap_with_spin_orbit_eV": 0.0, "states_at_fermi_level_with_spin_orbit_per_eV_per_atom": 0.3, "dimensions_of_bonding": 3, "is_polar": false, "nearest_neighbours_Å": {"Ga–Ga": 2.48, "Ga–Sn": 2.71, "Sn–Sn": 2.92, "La–Ga": 3.33, "La–Sn": 3.34}, "neighbours": {"La1": "4 Ga (2 at 3.33 and 2 at 3.40 Å) and 6 Sn (2 at 3.38, 2 at 3.41 and 2 at 3.61 Å)", "La2": "8 Sn at 3.34 to 3.50 Å and 2 Ga at 3.35 Å", "Ga": "1 Ga at 2.48 Å, 2 Sn at 2.71 Å and 6 La (2 at 3.33, 2 at 3.35 and 2 at 3.40 Å)", "Sn1": "4 Sn (2 at 3.11 and 2 at 3.13 Å) and 4 La at 3.34 Å", "Sn2": "1 Ga at 2.71 Å, 2 Sn at 2.92 and 3.11 Å and 6 La (2 at 3.38, 2 at 3.39 and 2 at 3.61 Å)", "Sn3": "1 Ga at 2.71 Å, 2 Sn at 2.94 and 3.13 Å and 6 La (4 at 3.41 and 2 at 3.50 Å)"}, "lowest_mixture_of_other_formulas": [{"formula": "LaGaSn", "space_group": "P3m1", "share_of_atoms": 0.545, "formation_energy_eV_per_atom": -0.811, "structure_is_from": "Alexandria"}, {"formula": "La2Sn3", "space_group": "P-1", "share_of_atoms": 0.455, "formation_energy_eV_per_atom": -0.837, "structure_is_from": "the Materials Project"}], "energy_above_that_mixture_meV_per_atom": 10}, "notes_on_the_results": {"notes": ["The relaxed crystal is itself among the listed phases, one from Alexandria.", "No lower state came from starting with parallel spins.", "Its electrons could fill whole bands, but these overlap the next by at least 0.76 eV."]}, "run_times": {"relaxation_and_ground_state": ["The learned potential PET-MAD, first guess at the structure, which DFT may not use (11 atoms): 16 s on 4 vCPUs (AMD EPYC).", "r²SCAN single point, 2 runs (11 atoms): 15 s (96 k-points, light settings) and 25 s (36 k-points, spin-polarised) on 4 vCPUs (AMD EPYC).", "r²SCAN single point, 3 runs (11 atoms): from 10 s (96 k-points, spin-polarised, light settings) to 14 s (280 k-points) on 16 vCPUs (AMD EPYC), summing to 34 s.", "r²SCAN relaxation, 2 runs (11 atoms, 5 steps): 12 s (120 k-points) and 25 s (280 k-points) on 16 vCPUs (AMD EPYC).", "r²SCAN single point with band energies (11 atoms, 144 k-points, bands at 218 k-points): 21 s on 16 vCPUs (AMD EPYC).", "r²SCAN single point with density of states (11 atoms, 72 k-points, 576-point k-mesh for the density of states): 19 s on 16 vCPUs (AMD EPYC).", "r²SCAN+SOC single point with density of states (11 atoms, 72 k-points, 576-point k-mesh for the density of states): 50 s on 16 vCPUs (AMD EPYC).", "Together these used 47 vCPU-minutes."]}}